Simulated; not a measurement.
{"formula": "Cd4ZnTe5", "space_group": "R3m", "property": "band gap under pressure", "method": {"name": "r²SCAN+rVV10, from cells of slightly less and more volume with the shape and atoms relaxed, at 0 K", "program": "dft", "known_error": "In our tests of r²SCAN on nine mostly stiff crystals without moments, the gap's dE/d ln V was on average 1.0 eV from the measured one and its dE/dP 7 meV per GPa, though a soft crystal's error per GPa can be many times that."}, "notes": ["The slopes leave out spin–orbit coupling, which can change them.", "The remaining notes are on the crystal's structure and ground state.", "Without spin–orbit coupling, a narrow gap in r²SCAN+rVV10 of a compound of Sb, Te, Hg or Tl can be too wide as well as too narrow.", "With spin–orbit coupling a gap in r²SCAN+rVV10 is usually too narrow, so it needn't be nearer the real one than the gap without."], "structure": {"cell": {"a": 4.543, "c": 55.945}, "sites": [["Cd", "3a", 0, 0, 0], ["Cd", "3a", 0, 0, 0.1969], ["Cd", "3a", 0, 0, 0.4015], ["Cd", "3a", 0, 0, 0.5985], ["Zn", "3a", 0, 0, 0.7997], ["Te", "3a", 0, 0, 0.1465], ["Te", "3a", 0, 0, 0.3512], ["Te", "3a", 0, 0, 0.5482], ["Te", "3a", 0, 0, 0.7526], ["Te", "3a", 0, 0, 0.9497]], "relaxed_in": "r²SCAN+rVV10", "starting_structure": "a calculated one from the Alexandria database"}, "values": {"gap_slope_with_pressure_meV_per_GPa": 64.1, "gap_slope_with_log_volume_eV": -2.79, "least_direct_gap_slope_with_log_volume_eV": -2.79, "hydrostatic_bulk_modulus_GPa": 43.6}, "ground_state": {"method": "r²SCAN+rVV10", "program": "dft", "energy_above_hull_meV_per_atom": 14, "band_gap_eV": 1.15, "band_gap_with_spin_orbit_eV": 0.88, "magnetic_order": "none"}, "notes_on_the_results": {"notes": ["With 2% less and more volume (steps of 0.02 in ln V), and the shape and atoms relaxed, the pressure changes by +0.91 and −0.83 GPa, which is a bulk modulus of 43.6 GPa. Each 1% of volume changes a by 0.35% and c by 0.30%.", "The r²SCAN+rVV10 gap changes by +56 meV when squeezed and by −56 meV when stretched, so dE/d ln V is −2.79 eV and dE/dP is 64.1 meV per GPa.", "The gap stays direct, so the least direct gap has nearly the same slope."]}, "run_times": {"this_property": ["r²SCAN+rVV10 relaxation in a fixed cell, 5 runs (10 atoms, 128 k-points): from 22 s (1 step) to 64 s (5 steps) on 16 vCPUs (AMD EPYC), summing to 3.7 min.", "r²SCAN+rVV10 single point with band energies, 3 runs (10 atoms, 25 k-points): from 30 s (bands at 19 k-points) to 30 s (bands at 15 k-points) on 4 vCPUs (AMD EPYC), summing to 90 s.", "Together these used 65 vCPU-minutes."]}}